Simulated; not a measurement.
{"formula": "CoFe2PaO6", "space_group": "Pc", "property": "electric field gradients and quadrupole couplings", "method": {"name": "r²SCAN+U (U = 2.3 eV on Co and 2.5 eV on Fe)", "program": "dft", "known_error": "In our tests on 74 crystals, none a known magnet or with a U, 83 quadrupole couplings lay typically 10% from the measured ones, but small ones can be far off, and in four salts with nearly degenerate d orbitals Fe's Mössbauer splittings were mostly 1.6 to 3 times too large."}, "notes": ["The gradients are for atoms at rest. Vzz is the tensor's principal value of largest size. A coupling is the size of eQVzz/h, for the isotope's tabulated quadrupole moment Q (Stone, IAEA, INDC(NDS)-0833, 2021). A site's number counts its element's sites in the structure's order.", "Spin–orbit coupling is left out, which can move the gradients at and beside Pa. In our tests it moved some heavy elements' by next to nothing, and Bi's in Bi₂Se₃ by over half.", "The gradients are those of the magnetic state, whose order, uneven filling of the orbitals or slight distortion can give a site a gradient or an asymmetry that the structure's symmetry forbids. Where it makes a site's atoms differ, the largest is given. An NQR line leaves out the hyperfine field of that order, which would split it.", "The remaining notes are on the crystal's structure and ground state.", "Few compounds of Pa have been made, so a missing competing phase is likelier than usual.", "In our tests on oxides, the gap in r²SCAN with a U missed measured ones by 0.5 eV on average, and was about as often too wide as too narrow.", "r²SCAN+U can choose the wrong magnetic order, or give one to a crystal that really has none.", "With a U, an order of the d orbitals can distort a crystal far more than it really does."], "caution": "Some of these results are doubtful; see the notes after them.", "structure": {"cell": {"a": 5.319, "b": 5.499, "c": 9.335, "beta": 124.63}, "sites": [["Co", "2a", 0, 0.2145, 0], ["Fe", "2a", 0.2289, 0.2146, 0.7219], ["Fe", "2a", 0.7198, 0.245, 0.2187], ["Pa", "2a", 0.5032, 0.3227, 0.4915], ["O", "2a", 0.1094, 0.1694, 0.4684], ["O", "2a", 0.3196, 0.3076, 0.9538], ["O", "2a", 0.409, 0.1184, 0.2625], ["O", "2a", 0.604, 0.3842, 0.7721], ["O", "2a", 0.8271, 0.0306, 0.6213], ["O", "2a", 0.9516, 0.4803, 0.137]], "relaxed_in": "r²SCAN+U (U = 2.3 eV on Co and 2.5 eV on Fe)", "starting_structure": "a calculated one from the Alexandria database"}, "values": {"sites": {"Co": {"Vzz_1e21_V_per_m2": 8.34, "asymmetry": 0.58, "Vzz_axis": "at 67° to its shortest bond (to O)", "isotope": "59Co", "quadrupole_coupling_size_MHz": 84.7, "highest_NQR_line_MHz": 17.5}, "Fe1": {"Vzz_1e21_V_per_m2": 2.5, "asymmetry": 0.43}, "Fe2": {"Vzz_1e21_V_per_m2": 16.4, "asymmetry": 0.44}, "Pa": {"Vzz_1e21_V_per_m2": null}, "O1": {"Vzz_1e21_V_per_m2": 3.25, "asymmetry": 0.42, "isotope": "17O", "quadrupole_coupling_size_MHz": 2.01, "highest_NQR_line_MHz": 0.585}, "O2": {"Vzz_1e21_V_per_m2": -3.04, "asymmetry": 1.0, "isotope": "17O", "quadrupole_coupling_size_MHz": 1.88, "highest_NQR_line_MHz": 0.498}, "O3": {"Vzz_1e21_V_per_m2": 3.55, "asymmetry": 0.29, "isotope": "17O", "quadrupole_coupling_size_MHz": 2.2, "highest_NQR_line_MHz": 0.648}, "O4": {"Vzz_1e21_V_per_m2": -1.56, "asymmetry": 0.98, "isotope": "17O", "quadrupole_coupling_size_MHz": 0.966, "highest_NQR_line_MHz": 0.256}, "O5": {"Vzz_1e21_V_per_m2": 2.9, "asymmetry": 0.68, "isotope": "17O", "quadrupole_coupling_size_MHz": 1.79, "highest_NQR_line_MHz": 0.5}, "O6": {"Vzz_1e21_V_per_m2": 2.71, "asymmetry": 0.73, "isotope": "17O", "quadrupole_coupling_size_MHz": 1.68, "highest_NQR_line_MHz": 0.464}}}, "ground_state": {"method": "r²SCAN+U", "program": "dft", "energy_above_hull_meV_per_atom": 97, "magnetic_order": "ferrimagnetic"}, "notes_on_the_results": {"notes": ["In 10²¹ V/m², Vzz comes out as +48.4 (asymmetry 0.78) at Pa. That isn't given as a value, since the f shell may be partly filled, and this calculation can't be relied on for which of its orbitals are filled.", "By Löwdin's projections, Co's d orbitals hold 7.22 electrons, and dxy + dx²−y² − (dxz + dyz)/2 − dz² is +0.29, with z along the axis of Vzz. These counts move charge from anions to cations, so they compare only between sites with like neighbours, and to about 0.03 electron. A positive imbalance makes Vzz more positive, but uneven p orbitals, which aren't counted, often outweigh it.", "Where the asymmetry is near 1, Vzz's sign and axis say little.", "The remaining notes are on the crystal's structure and ground state.", "The crystal's relaxation began in space group P2_1/c with 20 atoms in the primitive cell, and didn't keep that symmetry.", "The lowest calculated mixture of competing phases rests on the fitted energy of Co, with which that metal's compounds are usually off by 0.1 eV for each of its atoms, and seldom by over 0.3. Alloys and other metal-rich compounds of Co are left out in r²SCAN+U, and one of them might lower the mixture.", "The electrons with a U may settle in several states, and this is the lowest that a search found in this cell."]}, "run_times": {"this_property": ["r²SCAN+U single point with electric field gradients (20 atoms, 200 k-points, spin-polarised): 94 s on 16 vCPUs (Intel Xeon).", "r²SCAN+U single point (20 atoms, 200 k-points, spin-polarised): 3.0 min on 16 vCPUs (Intel Xeon).", "Together these used 73 vCPU-minutes."]}}